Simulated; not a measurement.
{"formula": "TlTaOBr4", "space_group": "C2", "property": "spin–orbit splittings at the band edges", "method": {"name": "r²SCAN with spin–orbit coupling", "program": "dft", "known_error": "In our tests on 11 semiconductors with no atom heavier than tellurium, r²SCAN's split-off energies were typically 5% under the measured ones (in Carrier and Wei, arXiv:cond-mat/0403409), while its gaps are usually too narrow, and its spin splittings have had only one test against measurement (Sakano et al., arXiv:1205.3005)."}, "notes": ["The bands, and so the gap, were made self-consistent with spin–orbit coupling, with no atom moved.", "Coordinates of k are in the reciprocal axes of the conventional cell.", "The remaining notes are on the crystal's structure and ground state.", "The gap of a halide in r²SCAN+rVV10 is typically 25 to 35% too narrow, by our tests."], "structure": {"cell": {"a": 13.166, "b": 3.88, "c": 7.711, "beta": 107.64}, "sites": [["Tl", "2a", 0, 0, 0], ["Ta", "2b", 0, 0.4738, 0.5], ["O", "2b", 0, 0.9977, 0.5], ["Br", "4c", 0.1413, 0.5045, 0.3373], ["Br", "4c", 0.146, 0.504, 0.8059]], "relaxed_in": "r²SCAN+rVV10", "starting_structure": "a calculated one from the Open Quantum Materials Database"}, "values": {"r²SCAN_gap_without_the_coupling_eV": 1.69, "r²SCAN_gap_with_the_coupling_eV": 1.61, "valence_top_at": "zone-boundary point k = (0, 0, 0.5)", "conduction_bottom_at": "near k = (0.03, 0.51, 0)", "valence_spin_splitting_meV": 0, "valence_spin_splitting_coefficient_α_eV_Å": "under 0.05", "conduction_spin_splitting_meV": 1}, "ground_state": {"method": "r²SCAN+rVV10", "program": "dft", "energy_above_hull_meV_per_atom": 0, "magnetic_order": "none"}, "notes_on_the_results": {"notes": ["Without the coupling, neither edge is a threefold level that lies clear of the other bands, so no split-off energy is given.", "Spins at the valence edge: the band's two branches lie within 1 meV of each other. Near the zone-boundary point k = (0, 0, 0.5) they have no splitting that is linear in k, or one with a coefficient under 0.05 eV Å. The fit gives about 0.030, which is too small to be resolved here.", "Spins at the conduction edge: the band's two branches lie within 1 meV of each other. The edge is a valley away from the k-points at which time reversal makes them meet, so it has no linear coefficient. Of such points the band comes nearest to the edge at the zone-boundary point k = (0.5, 0.5, 0), 1.6 meV higher, near which its branches part by 2αk, with α of 0.05 eV Å roughly along [0 0 1] and next to nothing across it."]}, "run_times": {"this_property": ["r²SCAN single point, 2 runs (7 atoms): 8 s (60 k-points) and 15 s (225 k-points) on 4 vCPUs (Intel Xeon).", "r²SCAN single point with band energies, 2 runs (7 atoms, 60 k-points): 9 s (bands at 13 k-points) and 13 s (bands at 88 k-points) on 4 vCPUs.", "r²SCAN+SOC single point with band energies (7 atoms, 60 k-points, with a search for the band edges over many further k-points): 16 s on 16 vCPUs (AMD EPYC).", "Together these used 7.3 vCPU-minutes."]}}